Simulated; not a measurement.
{"formula": "FePt3Sb8", "space_group": "P2/m", "property": "altermagnetism and spin splitting", "method": {"name": "r²SCAN", "program": "dft", "known_error": "Its classing of a given order agreed with a second analysis for all 137 antiferromagnets in our tests, so it is as sure as the calculated order and structure."}, "notes": ["The values leave out spin–orbit coupling.", "The remaining notes are on the crystal's structure and ground state.", "r²SCAN puts the magnetic metals Cr, Fe and Co too low in energy beside many of their compounds, so one that has been made can seem unstable, most of all where that element is among its competing phases.", "r²SCAN can give a metal moments that are too large, or that the real one lacks, and can choose the wrong order."], "structure": {"cell": {"a": 5.371, "b": 3.974, "c": 13.03, "beta": 89.63}, "sites": [["Fe", "1a", 0, 0, 0], ["Pt", "1c", 0, 0, 0.5], ["Pt", "2n", 0.5027, 0.5, 0.2487], ["Sb", "2m", 0.2064, 0, 0.3134], ["Sb", "2m", 0.2043, 0, 0.8246], ["Sb", "2n", 0.2806, 0.5, 0.0643], ["Sb", "2n", 0.2902, 0.5, 0.5671]], "relaxed_in": "r²SCAN", "starting_structure": "a calculated one, made by putting other elements into a structure from the Materials Project or the Crystallography Open Database and relaxing it with the learned potential PET-OMat"}, "values": {"is_altermagnet": false, "largest_spin_moment_within_a_sphere_μB": 1.66}, "ground_state": {"method": "r²SCAN", "program": "dft", "energy_above_hull_meV_per_atom": 32, "magnetic_order": "antiferromagnetic"}, "notes_on_the_results": {"notes": ["In the calculated order, spins are parallel out to 3.97 Å, and opposed in all of the Fe–Fe pairs at 5.37 Å and in all at 6.68 Å. The real crystal's pattern can be another.", "It isn't an altermagnet, since a translation takes one spin's atoms to the other's, which makes the two spins' bands the same at every k-point. None of the orders that were searched is one."]}}